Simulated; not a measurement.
{"formula": "Zr3Co2CuAl3", "space_group": "P-62m", "property": "Bader charges", "method": {"name": "r²SCAN, with Bader's analysis of the density", "program": "our DFT code", "known_error": "In our tests on over 100 crystals, our DFT code's and VASP's mean charges of an element differed by 0.01 e in the median, and by about 0.3 e at most, in perchlorates, where our DFT code's match a calculation with all the electrons."}, "notes": ["A Bader charge is not an oxidation state: in a salt it's usually smaller, and in an alloy it also counts how the atoms share the space.", "Our own script averages the atoms' charges, and gives any maximum of the density on a bond between two like atoms of a non-metal or metalloid to those atoms.", "Electrons between the atoms, as in an electride, count as an atom's unless the density has a maximum there.", "The remaining notes are on the crystal's structure and ground state.", "r²SCAN can give a metal moments that are too large, or that the real one lacks, and can choose the wrong order."], "values": {"mean_charges_e": {"Zr": 1.41, "Co": -1.77, "Cu": -2.57, "Al": 0.63}, "mean_basin_volumes_Å3": {"Zr": 14.5, "Co": 20.0, "Cu": 23.2, "Al": 12.6}}, "structure": {"cell": {"a": 7.062, "c": 3.348}, "sites": [["Zr", "3f", 0.4072, 0, 0], ["Co", "2d", "1/3", "2/3", 0.5], ["Cu", "1a", 0, 0, 0], ["Al", "3g", 0.7426, 0, 0.5]], "relaxed_in": "r²SCAN", "starting_structure": "a calculated one from the Open Quantum Materials Database"}, "ground_state": {"method": "r²SCAN", "program": "our DFT code", "energy_above_hull_meV_per_atom": 0, "magnetic_order": "antiferromagnetic"}, "repeats": [{"of": "Bader's analysis", "report": ["The program critic2 divided VASP's r²SCAN density of our DFT code's structure among the atoms by Bader's method.", "Bader charges, in e, as each element's mean: Zr +1.39, Co −1.77, Cu −2.54 and Al +0.64."]}], "run_times": {"this_property": ["Our DFT code, r²SCAN single point with Bader charges (9 atoms, 735 k-points, spin-polarised): 44 s on 16 vCPUs (AMD EPYC)."]}}